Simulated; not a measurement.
{"formula": "Sc3Ir4Sn", "space_group": "R-3m", "property": "a calculation that gave no result", "of": {"calculation": "the phonons' Boltzmann equation", "settings": {"functional": "r2SCAN", "temperature": 300, "grain": 100}}, "method": {"name": "the phonons' Boltzmann equation, for the crystal as relaxed in r²SCAN", "program": "dft"}, "caution": "The crystal's structure or ground state is in some doubt; see the notes after the results.", "structure": {"cell": {"a": 4.542, "c": 22.372}, "sites": [["Sc", "3a", 0, 0, 0], ["Sc", "6c", 0, 0, 0.2491], ["Ir", "6c", 0, 0, 0.1233], ["Ir", "6c", 0, 0, 0.3742], ["Sn", "3b", 0, 0, 0.5]], "relaxed_in": "r²SCAN", "starting_structure": "a calculated one from the Alexandria database"}, "ground_state": {"method": "r²SCAN", "program": "dft", "energy_above_hull_meV_per_atom": 48, "magnetic_order": "ferromagnetic", "kind_of_order_is_decided_in_this_method": false}, "notes_on_the_results": {"notes": ["The conductivity isn't settled, since in 2 of the first 2 pairs of displaced supercells the electrons settled with other magnetic moments than the crystal's at rest. The supercells have other k-points and another smearing than the ground state, which can change a metal's moments too.", "The remaining notes are on the crystal's structure and ground state.", "The magnetic order is undecided, since the lowest states are too close to rank with confidence. DFT often gives a metal weak moments that the real one lacks, so this one's may not be real.", "A distortion to a lower symmetry strains the crystal by up to 2.5%, which is averaged out in the structure that is given.", "Spin–orbit coupling takes the ground state's density of states at the Fermi level from 0.29 to 0.35 per eV per atom."]}, "run_times": {"this_calculation": ["Drawing of randomly displaced supercells: 1 s on 4 vCPUs (AMD EPYC).", "r²SCAN single point, 4 runs (spin-polarised): from 2.3 min (48 atoms, 18 k-points) to 8.1 min (80 atoms, 12 k-points) on 16 vCPUs (AMD EPYC), summing to 20 min.", "Together these used 5.2 vCPU-hours."]}}